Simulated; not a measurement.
{"formula": "WCl4", "space_group": "C2/m", "property": "relaxed structure and ground state", "method": {"name": "HSEsol", "program": "dft", "in_general": "The crystal is relaxed with density functional theory in a plane-wave PAW code, using HSEsol, a hybrid of PBEsol with a quarter of exact exchange at short range, with spin. DFT starts from a learned potential's guess (PET-MAD or PET-OMat) where that lies near the starting structure, and from the starting structure too where the guess goes far. A few collinear magnetic orders are tried wherever a moment survives, and the relaxation keeps the starting symmetry unless such an order lowers it. All this is at 0 K, for perfectly ordered crystals, without zero-point energy, spin–orbit coupling, a Hubbard U or long-range dispersion forces. Here r²SCAN relaxes each crystal first and searches its magnetic orders. HSEsol then relaxes it again on a coarser k-mesh, and its energy is corrected to the usual mesh by the change that r²SCAN shows between the two. In HSE06, where we tested it, that leaves an error of about 2 meV per atom in an insulator, and up to 20 in a metal. Where both functionals give a crystal no moments and a gap of over 0.15 eV, and r²SCAN shows that the coarser mesh displaces its structure, that is corrected in the same way.", "caveats": ["HSEsol keeps HSE06's screening length, which HSE06's authors chose partly by its agreement with 13 solids' measured band gaps, and this crystal may have been among them."]}, "values": {"volume_Å3_per_atom": 25.16, "density_g_per_cm3": 4.3, "formation_energy_eV_per_atom": -0.942, "band_gap_eV": 1.24, "least_direct_gap_eV": 1.34, "magnetic_order": "none"}, "structure": {"cell": {"a": 12.368, "b": 6.38, "c": 8.372, "beta": 130.38}, "sites": [["W", "4g", 0, 0.2035, 0], ["Cl", "4i", 0.206, 0, 0.1818], ["Cl", "4i", 0.3291, 0, 0.8493], ["Cl", "8j", 0.016, 0.238, 0.2846]], "relaxed_in": "HSEsol", "starting_structure": "a calculated one from the Materials Project", "before_relaxation": {"space_group": "C2/m", "cell": {"a": 12.186, "b": 6.467, "c": 8.289, "beta": 130.82}, "sites": [["W", "4g", 0, 0.2036, 0], ["Cl", "4i", 0.212, 0, 0.1833], ["Cl", "4i", 0.3233, 0, 0.8472], ["Cl", "8j", 0.0216, 0.2383, 0.295]]}}, "notes_on_the_results": {"notes": ["Relaxed WCl₄: space group C2/m, 10 atoms in the primitive cell, 25.16 Å³ per atom, 4.30 g/cm³", "Neighbours: W has 6 Cl (2 at 2.27, 2 at 2.34 and 2 at 2.49 Å) and 1 W at 2.60 Å [WCl₆ octahedron, angles 81 to 113°]. Cl1 has 2 W at 2.34 Å (67° apart). Cl2 has 2 W at 2.49 Å (99° apart). Cl3 has 1 W at 2.27 Å.", "The strongest bonds, judged by their lengths, form chains, and the shortest contact between those is Cl–Cl at 3.74 Å.", "Formation energy: −0.942 eV per atom, from bcc W (space group Im-3m) and Cl₂ molecules.", "Magnetism: no moments. No lower state with moments came from a search in r²SCAN, or from a start with high spins in HSEsol.", "r²SCAN had relaxed the crystal to 24.79 Å³ per atom.", "Band gap (HSEsol): 1.24 eV, indirect, from a point near k = (0, 0.71, 0) to the zone-boundary point k = (1, 0, −0.5). The least direct gap is 1.34 eV, at a point near k = (0, 0.68, 0). On this structure r²SCAN's gap is 0.54 eV, from a point near k = (0, 0.71, 0) to the zone-boundary point k = (0, 0, 0.5), and its least direct gap is 0.62 eV. Here k is in the reciprocal axes of the conventional cell."]}, "run_times": {"this_calculation": ["r²SCAN single point, 6 runs (10 atoms): from 5 s (45 k-points) to 23 s (45 k-points, spin-polarised) on 4 vCPUs (AMD EPYC), summing to 76 s.", "r²SCAN relaxation, 2 runs (10 atoms): 12 s (144 k-points, 2 steps) and 35 s (100 k-points, 11 steps) on 16 vCPUs (AMD EPYC).", "HSEsol single point, 4 runs (10 atoms, 45 k-points): from 67 s to 2.8 min (spin-polarised) on 16 vCPUs, summing to 7.6 min.", "PBEsol+U single point (10 atoms, 16 k-points, spin-polarised): 5 s on 4 vCPUs (AMD EPYC).", "PBEsol+U search for the lowest filling of the orbitals (10 atoms, 16 k-points, spin-polarised, light settings): 63 s on 4 vCPUs (AMD EPYC).", "PBEsol+U single point, 3 runs (10 atoms, 16 k-points, spin-polarised): 8 to 48 s each on 4 vCPUs (AMD EPYC), summing to 65 s.", "HSEsol relaxation (10 atoms, 45 k-points, 14 steps): 13 min on 16 vCPUs (AMD EPYC).", "r²SCAN single point with band energies, 2 runs (10 atoms, 100 k-points): 9 s (bands at 79 k-points) and 15 s (bands at 176 k-points) on 16 vCPUs (Intel Xeon).", "r²SCAN single point with band energies (10 atoms, 100 k-points, bands at 33 k-points): 9 s on 4 vCPUs (AMD EPYC).", "HSEsol single point with band energies (10 atoms, 75 k-points, bands at 5 k-points): 8.0 min on 16 vCPUs (Intel Xeon).", "Together these used 8.2 vCPU-hours."]}}